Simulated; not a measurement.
{"formula": "YCo3Sn2", "space_group": "P6/mmm", "property": "magnetic ordering temperature, exchange couplings and magnons", "method": {"name": "r²SCAN linear response, with a classical Monte Carlo", "program": "The DFT code and UppASD 6.0.2"}, "notes": ["The spins are turned slightly, with all the electrons free to relax, and the energy is mapped on E = −Σ J e·e over pairs of unit vectors, so a positive J favours parallel spins.", "The Curie–Weiss temperature is much rougher than an ordering temperature, and can have the wrong sign where couplings compete.", "A coupling's neighbours are the number of such pairs that an atom of its first site has, on average.", "The values leave out spin–orbit coupling.", "The remaining notes are on the crystal's structure and ground state.", "r²SCAN puts the magnetic metals Cr, Fe and Co too low in energy beside many of their compounds, so one that has been made can seem unstable, most of all where that element is among its competing phases.", "r²SCAN can give a metal moments that are too large, or that the real one lacks, and can choose the wrong order."], "caution": "Some of these results are doubtful; see the notes after them.", "values": {"neel_temperature_K": 439, "mean_field_temperature_K": 627, "curie_weiss_temperature_K": 425, "model_keeps_the_order": true, "magnon_bandwidth_meV": 402, "fastest_magnon_speed_km_per_s": 41, "slowest_magnon_speed_km_per_s": 28, "mean_spins_with_what_they_induce_μB": {"Co": 1.25}, "chief_couplings": [{"pair": "Co–Co", "distance_Å": 2.75, "neighbours": 4, "spins": "parallel", "J_meV": 30.4}, {"pair": "Co–Co", "distance_Å": 4.02, "neighbours": 2, "spins": "opposed", "J_meV": -26.0}, {"pair": "Co–Co", "distance_Å": 4.76, "neighbours": 4, "spins": "parallel", "J_meV": -2.6}, {"pair": "Co–Co", "distance_Å": 4.87, "neighbours": 8, "spins": "opposed", "J_meV": 5.1}, {"pair": "Co–Co", "distance_Å": 5.5, "neighbours": 4, "spins": "parallel", "J_meV": 4.3}, {"pair": "Co–Co", "distance_Å": 5.5, "neighbours": 2, "spins": "parallel", "J_meV": 0.3}, {"pair": "Co–Co", "distance_Å": 6.23, "neighbours": 8, "spins": "opposed", "J_meV": -2.3}, {"pair": "Co–Co", "distance_Å": 8.04, "neighbours": 2, "spins": "parallel", "J_meV": 4.6}]}, "structure": {"cell": {"a": 5.498, "c": 4.019}, "sites": [["Y", "1a", 0, 0, 0], ["Co", "3g", 0.5, 0, 0.5], ["Sn", "2c", "1/3", "2/3", 0]], "relaxed_in": "r²SCAN", "starting_structure": "a guess, made by putting other elements into a known structure and scaling its cell"}, "ground_state": {"method": "r²SCAN", "program": "dft", "energy_above_hull_meV_per_atom": 280, "magnetic_order": "antiferromagnetic"}, "notes_on_the_results": {"notes": ["In this calculation it is a metal.", "All of one atom's couplings add up to: Co +162 meV. In such a sum each counts as positive where it favours this order. The model fades them out between 12 and 24 Å, and each sum is of the faded ones, though the chief couplings are given whole. In the model, parallel spins lie 26 meV per spin above this order, with the structure held.", "In the model this order is stable against every small turn, so no spiral, canting or other order lies lower.", "Couplings that oppose this order cancel 36% of those that favour it. The Monte Carlo's figure is sensitive to errors in that share.", "The magnons are from linear spin-wave theory without anisotropy. The higher magnons would be broadened by the electrons' spin flips.", "The response is on a k-mesh of 486 points, with a smearing of 0.1 eV.", "A metal's distant couplings converge slowly. In our test on 142 metals of up to 16 atoms, by the force theorem, a k-mesh 1.5 times as fine, with the couplings faded out by 36 Å, changed the mean-field temperature by a median 1%. It changed those stiffnesses and magnon speeds that we would give as values by a median 3%, and one in ten by over 14%, and it reversed the order's stability against small turns in 9 of the metals."]}, "run_times": {"this_property": ["r²SCAN single point (12 atoms, 100 k-points, spin-polarised, light settings): 21 s on 4 vCPUs (Intel Xeon).", "r²SCAN single point with exchange couplings (12 atoms, 486 k-points, spin-polarised): 12 min on 8 vCPUs (Intel Xeon).", "UppASD, classical Heisenberg Monte Carlo temperature scan with the model's ground state and spin waves (6 spins and 4,914 couplings per cell, supercells of some thousands of spins): 6.5 min on 4 vCPUs (AMD EPYC).", "Together these used 2.0 vCPU-hours."]}}